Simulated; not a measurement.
{"formula": "TiFe6Ge6", "space_group": "P6/mmm", "property": "relaxed structure and formation energy", "method": {"name": "r²SCAN", "program": "dft", "known_error": "On magnetic metals in our tests, it missed measured formation enthalpies by 0.08 eV per atom and volumes by 2% on average. Its competing phases and elements may have used one too. Put on one zero, their energies agreed within 0.13 meV per atom in nine of ten, but about one magnetic run in fifty ended in another state."}, "notes": ["A learned potential took the relaxation's first steps, and DFT finished it. No distortion of lower symmetry was looked for, except any that an order of spins or orbitals brings, so the crystal may be unstable against one.", "The hull is built from a list of measured and predicted phases of these elements, in the same method. Most of those were relaxed by a learned potential and then loosely by DFT, which in a few left the potential's cell as it was.", "In our tests the cohesive energies of 22 transition metals missed by 0.4 eV per atom on average, and a compound carries its elements' errors in proportion.", "A label such as Ge1 counts that element's sites, in the structure's order.", "The formation energy is relative to ω-Ti (lower in r²SCAN than its usual form), ferromagnetic bcc Fe and diamond Ge.", "Our list of phases has no other structure of this formula, so none was compared.", "r²SCAN puts the magnetic metals Cr, Fe and Co too low in energy beside many of their compounds, so one that has been made can seem unstable, most of all where that element is among its competing phases. In our tests, the formation energies of CoSb, Co₂P, Zr₂Co, HfCo₂, FeGe, FeSi and Cr₃Si lay about 0.1 to 0.2 eV per atom above measured ones, but those of Pt's alloys with Cr or Fe (CrPt₃, FePt, FePt₃ and Fe₃Pt) lay about as far below.", "r²SCAN can give a metal moments that are too large, or that the real one lacks, and can choose the wrong order."], "caution": "Some of these results are doubtful; see the notes after them.", "structure": {"cell": {"a": 5.024, "c": 8.077}, "sites": [["Ti", "1a", 0, 0, 0], ["Fe", "6i", 0.5, 0, 0.2494], ["Ge", "2c", "1/3", "2/3", 0], ["Ge", "2d", "1/3", "2/3", 0.5], ["Ge", "2e", 0, 0, 0.3308]], "relaxed_in": "r²SCAN", "before_relaxation": {"source": "a calculated one from the Materials Project", "space_group": "P6/mmm", "cell": {"a": 5.025, "c": 8.05}, "sites": [["Ti", "1a", 0, 0, 0], ["Fe", "6i", 0.5, 0, 0.2484], ["Ge", "2c", "1/3", "2/3", 0], ["Ge", "2d", "1/3", "2/3", 0.5], ["Ge", "2e", 0, 0, 0.3371]]}}, "values": {"formation_energy_eV_per_atom": -0.15, "energy_above_hull_meV_per_atom": 7, "cohesive_energy_eV_per_atom": 4.45, "band_gap_eV": 0.0, "states_at_fermi_level_per_eV_per_atom": 0.16, "unenhanced_sommerfeld_coefficient_mJ_per_K2_per_mol_of_atoms": 0.37, "density_g_per_cm3": 7.7, "volume_Å3_per_atom": 13.58, "magnetic_order": "antiferromagnetic", "kind_of_order_is_decided_in_this_method": true, "net_moment_μB_per_formula_unit": 0.0, "dimensions_of_bonding": 3, "is_polar": false, "nearest_neighbours_Å": {"Fe–Ge": 2.48, "Ti–Ge": 2.67}, "neighbours": {"Ti": "8 Ge (2 at 2.67 and 6 at 2.90 Å) and 12 Fe at 3.22 Å", "Fe": "6 Ge (2 at 2.48, 2 at 2.49 and 2 at 2.60 Å), 4 Fe at 2.51 Å and 2 Ti at 3.22 Å [distorted icosahedron]", "Ge1": "6 Fe at 2.48 Å, 3 Ti at 2.90 Å and 3 Ge at 2.90 Å", "Ge2": "6 Fe at 2.49 Å and 3 Ge at 2.90 Å", "Ge3": "6 Fe at 2.60 Å, 1 Ti at 2.67 Å and 1 Ge at 2.73 Å"}, "lowest_mixture_of_other_formulas": [{"formula": "Fe3Ge", "space_group": "Pm-3m", "share_of_atoms": 0.513, "formation_energy_eV_per_atom": -0.075, "structure_is_from": "the Materials Project"}, {"formula": "Ge", "share_of_atoms": 0.256}, {"formula": "TiFeGe", "space_group": "Pnma", "share_of_atoms": 0.231, "formation_energy_eV_per_atom": -0.513, "structure_is_from": "our own calculations"}], "energy_above_that_mixture_meV_per_atom": 7}, "measured": ["Measured: volume 13.37 Å³/atom (diffraction)."], "notes_on_the_results": {"notes": ["The states at the Fermi level are averaged over about 0.1 eV. Its bands overlap so little that this average may be what gives it most of them, so they and the Sommerfeld coefficient are only rough.", "The relaxed crystal is itself among the listed phases, one from the Materials Project, and the Materials Project or the COD lists a sample in its space group.", "It has no gap, as the valence and conduction bands overlap, by at least 0.03 eV."]}, "run_times": {"relaxation_and_ground_state": ["r²SCAN single point, 19 runs: from 8 s (13 atoms, 75 k-points, spin-polarised) to 4.7 min (26 atoms, 256 k-points, spin-polarised, light settings) on 4 vCPUs, summing to 18 min.", "r²SCAN relaxation, 2 runs (13 atoms, 320 k-points, spin-polarised, 5 steps): 54 to 99 s each on 4 vCPUs.", "r²SCAN relaxation (26 atoms, 192 k-points, spin-polarised, 7 steps): 73 s on 16 vCPUs (AMD EPYC).", "r²SCAN single point (13 atoms, 320 k-points, spin-polarised, light settings): 47 s on 4 vCPUs (Intel Xeon 6975P-C).", "r²SCAN single point with band energies, 3 runs (13 atoms, 600 k-points, spin-polarised): from 21 s (bands at 37 k-points) to 67 s (bands at 125 k-points) on 16 vCPUs, summing to 2.4 min.", "Together these used 2.4 vCPU-hours."]}}